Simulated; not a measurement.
{"formula": "Ti6RuBi2", "space_group": "P-62m", "property": "relaxed structure and formation energy", "method": {"name": "r²SCAN", "program": "dft", "known_error": "On compounds other than oxides and halides in our tests, it missed measured formation enthalpies by 0.06 eV per atom and volumes by 1.6% on average. Its competing phases and elements may have used any of our builds. Put on one zero, their energies agreed within 0.13 meV per atom in nine of ten, but about one magnetic run in fifty ended in another state."}, "notes": ["A learned potential took the relaxation's first steps, and DFT finished it. No distortion of lower symmetry was looked for, except any that an order of spins or orbitals brings, so the crystal may be unstable against one.", "The values with spin–orbit coupling rest on a further run, with no atom moved and the spins started along c. All the others leave it out. In our tests on four compounds of Pb, formation energies lay 0.12 eV per atom below measured enthalpies on average without the coupling, and 0.03 below with it.", "The hull is built from a list of measured and predicted phases of these elements, in the same method. Most of those were relaxed by a learned potential and then loosely by DFT, which in a few left the potential's cell as it was.", "In our tests the cohesive energies of 22 transition metals missed by 0.4 eV per atom on average, and a compound carries its elements' errors in proportion.", "Without spin–orbit coupling, which lowers free atoms of Tl, Pb, Bi and Po, the cohesive energy is too high.", "The states at the Fermi level are averaged over about 0.1 eV.", "A label such as Ti1 counts that element's sites, in the structure's order.", "The formation energy is relative to ω-Ti (lower in r²SCAN than its usual form), hcp Ru and rhombohedral Bi.", "Our list of phases has no other structure of this formula, so none was compared."], "caution": "Some of these results are doubtful; see the notes after them.", "structure": {"cell": {"a": 7.499, "c": 3.47}, "sites": [["Ti", "3f", 0.3836, 0, 0], ["Ti", "3g", 0.7577, 0, 0.5], ["Ru", "1a", 0, 0, 0], ["Bi", "2d", "1/3", "2/3", 0.5]], "relaxed_in": "r²SCAN", "before_relaxation": {"source": "a calculated one from the Open Quantum Materials Database", "space_group": "P-62m", "cell": {"a": 7.534, "c": 3.441}, "sites": [["Ti", "3f", 0.3788, 0, 0], ["Ti", "3g", 0.7574, 0, 0.5], ["Ru", "1a", 0, 0, 0], ["Bi", "2d", "1/3", "2/3", 0.5]]}}, "values": {"formation_energy_eV_per_atom": -0.241, "energy_above_hull_meV_per_atom": 116, "cohesive_energy_eV_per_atom": 4.57, "band_gap_eV": 0.0, "states_at_fermi_level_per_eV_per_atom": 0.71, "unenhanced_sommerfeld_coefficient_mJ_per_K2_per_mol_of_atoms": 1.66, "density_g_per_cm3": 7.92, "volume_Å3_per_atom": 18.78, "magnetic_order": "antiferromagnetic", "kind_of_order_is_decided_in_this_method": true, "net_moment_μB_per_formula_unit": 0.0, "formation_energy_with_spin_orbit_eV_per_atom": -0.219, "band_gap_with_spin_orbit_eV": 0.0, "states_at_fermi_level_with_spin_orbit_per_eV_per_atom": 0.71, "dimensions_of_bonding": 3, "is_polar": false, "nearest_neighbours_Å": {"Ti–Ru": 2.51, "Ti–Bi": 2.9}, "neighbours": {"Ti1": "1 Ru at 2.88 Å, 4 Bi at 2.91 Å and 8 Ti (4 at 3.06, 2 at 3.30 and 2 at 3.47 Å)", "Ti2": "2 Ru at 2.51 Å (87° apart), 2 Bi at 2.90 Å and 10 Ti at 3.06 to 3.47 Å", "Ru": "9 Ti (6 at 2.51 and 3 at 2.88 Å)", "Bi": "9 Ti (3 at 2.90 and 6 at 2.91 Å) and 2 Bi at 3.47 Å"}, "shortest_distances_of_other_pairs_Å": {"Ru–Ru": 3.47}, "lowest_mixture_of_other_formulas": [{"formula": "Ti2Bi", "space_group": "I4/mmm", "share_of_atoms": 0.5, "formation_energy_eV_per_atom": -0.248, "structure_is_from": "the Materials Project"}, {"formula": "Ti3Ru2", "space_group": "I4/mmm", "share_of_atoms": 0.278, "formation_energy_eV_per_atom": -0.688, "structure_is_from": "our own calculations"}, {"formula": "Ti3Bi", "space_group": "C2/m", "share_of_atoms": 0.222, "formation_energy_eV_per_atom": -0.189, "structure_is_from": "our own calculations"}], "energy_above_that_mixture_meV_per_atom": 116}, "notes_on_the_results": {"notes": ["Only some starts reach its moments, and DFT often gives such a metal moments that the real one lacks, so this one's may not be real."]}, "run_times": {"relaxation_and_ground_state": ["The learned potential PET-MAD, first guess at the structure, which DFT may not use (9 atoms): 12 s on 4 vCPUs (AMD EPYC).", "r²SCAN single point, 15 runs: from 7 s (9 atoms, 250 k-points, light settings) to 37 s (18 atoms, 5×5×5 k-mesh, spin-polarised, light settings) on 4 vCPUs, summing to 5.2 min.", "r²SCAN single point, 4 runs (18 atoms, spin-polarised): from 23 s (5×5×5 k-mesh, light settings) to 52 s (7×7×7 k-mesh) on 16 vCPUs (AMD EPYC), summing to 2.5 min.", "r²SCAN relaxation, 2 runs (9 atoms, 275 k-points, 5 steps): 17 to 24 s each on 4 vCPUs (AMD EPYC).", "r²SCAN relaxation (18 atoms, 7×7×7 k-mesh, spin-polarised, 5 steps): 1.7 min on 16 vCPUs (AMD EPYC).", "r²SCAN single point with band energies (18 atoms, 7×7×7 k-mesh, bands at 127 k-points, spin-polarised): 87 s on 16 vCPUs (AMD EPYC).", "r²SCAN single point with density of states (18 atoms, 64 k-points, 512-point k-mesh for the density of states, spin-polarised): 42 s on 16 vCPUs (AMD EPYC).", "r²SCAN+SOC single point with density of states (18 atoms, 64 k-points, 512-point k-mesh for the density of states): 1.9 min on 16 vCPUs (AMD EPYC).", "Together these used 2.6 vCPU-hours."]}}